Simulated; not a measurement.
{"formula": "Ca2InRuO6", "space_group": "P2_1/c", "property": "dielectric response", "method": {"name": "r²SCAN finite displacements for the vibrations and the Born charges, by forces and Berry phases, and HSE06 perturbation theory for the electronic permittivity, at 0 K, in its magnetic order and averaged over that order's domains", "program": "dft", "known_error": "In our tests of this method on magnetic insulators in which HSE06 gave a value, most of them with a U, the electronic permittivity was typically 5% from the measured one (12 crystals, whose mean errors reached 10%), and the static one typically 7% (15, many measured at room temperature, whose mean errors reached 21%), but no tested crystal had a moment on a 4d or 5d metal."}, "notes": ["Perturbation theory here doesn't take r²SCAN with spin, so the electronic permittivity is HSE06's, on the same structure.", "The indices and the reflectance, at normal incidence, hold well below the gap and above the vibrations, and the polarisability is by Clausius and Mossotti's relation. A single permittivity is a mean over directions, and the single index and the reflectance follow from the mean electronic permittivity. The principal indices are listed lowest first, and the birefringence is their spread.", "Tensors have x along a and y in the plane of a and b, and a Born tensor is that of the atom at its site's listed position, with a row for each direction of the field. An element's sites are numbered in the structure's order.", "The listed frequencies are harmonic, at Γ and transverse, with each degenerate set given once. Stability away from Γ wasn't calculated.", "The remaining notes are on the crystal's structure and ground state.", "r²SCAN can choose the wrong magnetic order, or give one to a crystal that really has none."], "caution": "Some of these results are doubtful; see the notes after them.", "values": {"static_permittivity": 20.2, "electronic_permittivity": 5.11, "ionic_permittivity": 15.1, "refractive_index": 2.26, "principal_refractive_indices": [2.234, 2.262, 2.284], "birefringence": 0.05, "reflectance_below_the_gap": 0.149, "electronic_polarisability_Å3_per_formula_unit": 16.7, "static_permittivity_tensor": [[18.6, 0, 0.4], [0, 19.0, 0], [0.4, 0, 23.0]], "electronic_permittivity_tensor": [[5.06, 0, -0.06], [0, 5.21, 0], [-0.06, 0, 5.05]], "born_charges_e": [{"site": "Ca", "mean": 2.45, "tensor": [[2.49, -0.13, -0.17], [-0.27, 2.47, 0.11], [0.08, 0.3, 2.38]]}, {"site": "In", "mean": 4.41, "tensor": [[4.3, -0.51, 0.74], [0.52, 4.57, -0.01], [-0.7, 0.24, 4.37]]}, {"site": "Ru", "mean": 6.06, "tensor": [[6.08, -0.56, -0.72], [0.3, 6.12, -0.01], [0.5, -0.22, 6.0]]}, {"site": "O1", "mean": -2.55, "tensor": [[-1.95, 0, -0.53], [-0.17, -1.64, 0.25], [-0.65, 0.29, -4.08]]}, {"site": "O2", "mean": -2.55, "tensor": [[-3.27, 1.15, 0.35], [1.23, -2.64, -0.26], [0.37, -0.13, -1.73]]}, {"site": "O3", "mean": -2.58, "tensor": [[-2.45, -1.24, 0.35], [-1.16, -3.54, 0.58], [0.3, 0.48, -1.75]]}], "infrared_active_frequencies_cm-1": [99, 114, 128, 144, 147, 166, 167, 198, 199, 212, 213, 216, 228, 250, 271, 286, 297, 307, 323, 355, 369, 371, 391, 406, 427, 429, 457, 542, 548, 565, 576, 580, 582], "permittivity_that_each_adds": [0.01, 0.87, 0.2, 0.12, 0.67, 0.05, 1.03, 0.12, 0.95, 0.06, 2.03, 2.05, 0.03, 0.87, 0.06, 0.1, 0.02, 0.12, 0.03, 1.05, 0.46, 0.01, 0.85, 0.96, 0.08, 0.09, 0.13, 0.14, 0.77, 0.63, 0.06, 0.49, 0.0], "other_optical_frequencies_cm-1": [157, 159, 160, 187, 191, 223, 225, 256, 258, 264, 307, 318, 369, 377, 425, 430, 433, 458, 520, 529, 537, 671, 710, 731], "highest_polar_longitudinal_frequency_cm-1": 737}, "structure": {"cell": {"a": 5.462, "b": 5.677, "c": 9.534, "beta": 124.8}, "sites": [["Ca", "4e", 0.2644, 0.0587, 0.7486], ["In", "2a", 0, 0, 0], ["Ru", "2d", 0.5, 0, 0.5], ["O", "4e", 0.1575, 0.039, 0.2628], ["O", "4e", 0.2611, 0.6884, 0.0516], ["O", "4e", 0.3756, 0.2138, 0.0585]], "relaxed_in": "r²SCAN", "starting_structure": "a calculated one from the Alexandria database"}, "ground_state": {"method": "r²SCAN", "program": "dft", "energy_above_hull_meV_per_atom": 0, "magnetic_order": "antiferromagnetic"}, "notes_on_the_results": {"notes": ["Of the 15.1 that the ions add to the mean permittivity, 2.05 comes from the vibration at 216 cm⁻¹ (kinetic energy 39% In, 36% O and 19% Ca) and 2.03 from that at 213 cm⁻¹ (39% In, 35% O and 22% Ru). The lowest vibration that adds 0.1 or more is at 114 cm⁻¹ (50% In, 24% Ru and 23% O), and adds 0.87. The polar vibrations' mean frequency, weighted by what each adds and taken over inverse squares, is 217 cm⁻¹.", "The lowest optical vibration's kinetic energy is 31% In, 26% Ru, 26% O and 17% Ca, and the highest one's 100% O.", "Where the gap without exact exchange is narrow or closed, as it is here, HSE06's electronic permittivity can be far off.", "The structure's symmetry forbids piezoelectricity.", "For comparison, the crystal was relaxed again and calculated wholly in PBEsol, with a U of 3.5 eV on Ru. Its volume there is 0.9% smaller. Its gap on the k-mesh is then 1.23 eV. That gives a mean electronic permittivity of 6.44 and a static one of 22.0, with the lowest vibration at 94 cm⁻¹. That relaxation, and any run in PBEsol with phonons or Berry phases, count in this record's times, but not in its values.", "The remaining notes are on the crystal's structure and ground state.", "Without a U, the gap in r²SCAN of a compound with moments on an open d shell can be several times too narrow.", "The ground state leaves out spin–orbit coupling, which is strong on Ru, and can change or remove the moments, and with them the order and any gap."]}, "run_times": {"this_property": ["r²SCAN finite-difference Γ-point phonons with their ground state (40 atoms, 48 k-points, spin-polarised): 57 min on 16 vCPUs (Intel Xeon).", "r²SCAN single point with Berry-phase polarisation, 61 runs (40 atoms, 5×5×5 k-mesh, spin-polarised): 78 s to 5.9 min each on 16 vCPUs, summing to 3.5 h.", "HSE06 single point (40 atoms, 16 k-points, spin-polarised): 2.8 min on 16 vCPUs (Intel Xeon).", "HSE06 DFPT permittivity and Born charges with their ground state (40 atoms, 16 k-points, further k-points of its own for the field's response, spin-polarised): 50 min on 32 vCPUs (Intel Xeon).", "PBEsol+U single point, 2 runs (40 atoms, spin-polarised): 11 s (24 k-points) and 35 s (90 k-points) on 16 vCPUs (AMD EPYC).", "PBEsol+U relaxation (40 atoms, 24 k-points, spin-polarised, 5 steps): 23 s on 16 vCPUs (AMD EPYC).", "PBEsol+U single point with band energies, 2 runs (40 atoms, 90 k-points, spin-polarised): 64 s (bands at 33 k-points) and 91 s (bands at 93 k-points) on 16 vCPUs (AMD EPYC).", "PBEsol+U DFPT Γ-point phonons, permittivity and Born charges with their ground state (40 atoms, 48 k-points, further k-points of its own for the field's response, spin-polarised): 14 min on 16 vCPUs (Intel Xeon).", "Together these used 104 vCPU-hours."]}}